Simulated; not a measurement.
{"formula": "KTaWO6", "space_group": "Ima2", "property": "spin–orbit splittings at the band edges", "method": {"name": "r²SCAN with spin–orbit coupling", "program": "dft", "known_error": "In our tests on 11 semiconductors with no atom heavier than tellurium, r²SCAN's split-off energies were typically 5% under the measured ones (in Carrier and Wei, arXiv:cond-mat/0403409), while its gaps are usually too narrow, and its spin splittings have had only one test against measurement (Sakano et al., arXiv:1205.3005)."}, "notes": ["The bands, and so the gap, were made self-consistent with spin–orbit coupling, with no atom moved.", "Coordinates of k are in the reciprocal axes of the conventional cell.", "The remaining notes are on the crystal's structure and ground state.", "In a wide-gap oxide of Ti, V, Nb, Ta, Mo or W, the gap in r²SCAN is typically 0 to 15% below the measured edge of absorption, by our tests."], "structure": {"cell": {"a": 7.33, "b": 10.117, "c": 7.619}, "sites": [["K", "4b", 0.25, 0.1652, 0], ["Ta", "4a", 0, 0, 0.3751], ["W", "4b", 0.25, 0.7413, 0.1554], ["O", "4b", 0.25, 0.0694, 0.3611], ["O", "4b", 0.25, 0.6774, 0.3699], ["O", "8c", 0.0691, 0.6293, 0.6852], ["O", "8c", 0.069, 0.6298, 0.051]], "relaxed_in": "r²SCAN", "starting_structure": "a calculated one from the Alexandria database"}, "values": {"r²SCAN_gap_without_the_coupling_eV": 3.74, "r²SCAN_gap_with_the_coupling_eV": 3.69, "valence_top_at": "near k = (0.01, 0.98, 0)", "conduction_bottom_at": "near k = (0.01, 0.06, 0)", "valence_spin_splitting_meV": 2, "valence_spin_splitting_coefficient_α_eV_Å": 0.06, "conduction_spin_splitting_meV": 15, "conduction_spin_splitting_coefficient_α_eV_Å": 0.2}, "ground_state": {"method": "r²SCAN", "program": "dft", "energy_above_hull_meV_per_atom": 0, "magnetic_order": "none"}, "notes_on_the_results": {"notes": ["Without the coupling, neither edge is a threefold level that lies clear of the other bands, so no split-off energy is given.", "Spins at the valence edge: the band's two branches lie 1.7 meV apart. The edge lies 0.014 Å⁻¹ from the zone-boundary point k = (0, 1, 0), where time reversal makes them meet, and under 1 meV higher than the band there. Near that point they part by 2αk, with a linear coefficient α of 0.06 eV Å along [0 1 0] and next to nothing across it. The spins keep mostly to one axis, along [1 0 0]. Their component along it makes up 100% of their squared length, with each direction of k weighted by its splitting squared. Rashba's pattern makes up 52% of the spins' squared length, with the same weights.", "Spins at the conduction edge: the band's two branches lie 15 meV apart. The edge lies 0.039 Å⁻¹ from Γ, where time reversal makes them meet, and 3.3 meV lower than the band there. Near Γ they part by 2αk, with a linear coefficient α of 0.20 eV Å along [0 1 0], 0.10 along [1 0 0], and next to nothing at right angles to both. The spins turn the opposite way to k as k goes round the point, in Dresselhaus's pattern. Their component along any one axis makes up at most 81% of their squared length, with each direction of k weighted by its splitting squared. Rashba's pattern makes up 10% of the spins' squared length, with the same weights."]}, "run_times": {"this_property": ["r²SCAN+SOC single point with band energies (18 atoms, 45 k-points, with a search for the band edges over many further k-points): 42 s on 16 vCPUs (AMD EPYC)."]}}